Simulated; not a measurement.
{"formula": "AgZnPO4", "space_group": "P2_1/c", "property": "point defect", "of": {"defect": "Al on Zn's site"}, "method": {"name": "r²SCAN supercell at one k-point, searched from several starting structures in PBEsol, relaxed in VASP, given its energies by single points in our DFT code, corrected for its size, and set against HSE06's band edges", "program": "VASP 6.6.1 for the supercells' structures, with our DFT code for their energies, our DFT code for the band edges and the permittivity, and pydefect 0.10.1 for the correction", "known_error": "Twenty donors' levels were 0.15 eV from measured ones on average, but the seven deeper than 0.1 eV were 0.4 off and the worst 1.4; formation energies were 0.5 eV off for Schottky and Frenkel pairs, nearly all in halides, and a like calculation of neutral oxygen vacancies was 0.8 eV off. All those tests but the oxygen vacancies' had VASP's energies for the supercells, and not our DFT code's. The cells weren't relaxed again in our DFT code, which would usually change the energies only slightly."}, "notes": ["Charges from +1 to −1 were calculated, in a supercell of 112 atoms whose images lie 12.5 Å apart. There, at one mean-value k-point, away from Γ, VASP relaxed eleven defect structures with PBEsol, and then, with r²SCAN, the best at each charge that the defect held. A relaxation stops, often at its first step in the second functional, once it is predicted to gain under 4 meV more in the first or 8 meV in the second, and that gain is counted. One that runs out of steps may have up to 50 meV left. The size correction (after Kumagai and Oba) uses a static permittivity of 5.9 to 7.4 by axis.", "The remaining notes are on the crystal's structure and ground state.", "r²SCAN puts Cu's and Ag's filled d levels too high, so such a compound's gap is typically 0.8 to 1.5 eV too narrow, and can close."], "caution": "Some of these results are doubtful; see the notes after them.", "structure": {"cell": {"a": 5.119, "b": 10.447, "c": 8.871, "beta": 124.08}, "sites": [["Ag", "4e", 0.1705, 0.1058, 0.4843], ["Zn", "4e", 0.3429, 0.6579, 0.5262], ["P", "4e", 0.3853, 0.1059, 0.2066], ["O", "4e", 0.0709, 0.1221, 0.1905], ["O", "4e", 0.3509, 0.671, 0.1155], ["O", "4e", 0.351, 0.1645, 0.0377], ["O", "4e", 0.4771, 0.5371, 0.7237]], "relaxed_in": "r²SCAN", "starting_structure": "a measured one from the Crystallography Open Database"}, "values": {"host_band_gap_eV": 3.59, "stable_charges": [1], "further_charges_may_be_stable": true, "transition_levels": [], "formation_energy_with_fermi_level_at_valence_band_top_eV": {"+1": -0.96}, "formation_energy_with_fermi_level_in_mid_gap_eV": 0.83, "growth_for_these_energies": {"favours_the_defect": "most", "chemical_potentials_from_elements_at_0_K_eV": {"Al": -7.09, "Zn": -2.53}, "in_equilibrium_with": ["elemental Ag", "solid AlPO₄ from the Materials Project"]}}, "ground_state": {"method": "r²SCAN", "program": "our DFT code", "energy_above_hull_meV_per_atom": 0, "magnetic_order": "none"}, "notes_on_the_results": {"notes": ["Aligned by the mean electrostatic potential, HSE06's valence-band top lies 0.90 eV below r²SCAN's, and its conduction-band bottom 0.47 eV above r²SCAN's, whose gap is 2.22 eV with the supercell's settings. Unless it is said below, a deep level stays put while those edges move, so its depth changes by that edge's shift.", "The formation energies and levels are from single points in our DFT code with r²SCAN, at the same k-point, on the structures that VASP relaxed: the perfect cell's and the defect's at charges of +1 and −1. The elements' energies are our DFT code's too, as the chemical potentials are. The structures, the spins and the orbitals that decide which states count are VASP's. So are r²SCAN's own gap and band edges above.", "At a charge of +1, it has 4 O at 1.76 Å, where Zn had 4 O at 1.94 Å. At a charge of −1, it has 4 O at 1.73 to 1.76 Å, where Zn had 4 O at 1.94 Å, and one Ag atom has moved 2.9 Å off its site.", "At a charge of −1 the extra electrons spread widely from each of the search's usual starting structures that settled in PBEsol, whose conduction band lies too low. So four distorted starting structures were relaxed again at a k-point where that band lies 0.79 eV higher. The lowest structure that kept those electrons localised was relaxed in r²SCAN at the usual k-point, and kept them there too.", "At a charge of −1, but for the move of the conduction-band bottom to HSE06's, electrons are bound hardly more deeply than in the perfect crystal, if at all, and may lie on the host. So that charge isn't counted. Whether a charge more negative than +1 is stable isn't known, since that turns on an energy that this method can't give.", "These numbers aren't settled, and are only for information. With the Fermi level at the valence-band top, the formation energy came out at 5.71 eV at a charge of −1. Counted from the valence-band top, the runs put the level (+1/−1) at 3.33 eV.", "O₂ is taken as no richer than at 1000 K and 1 bar, and all else is at 0 K. With the Fermi level less than 0.96 eV above the valence-band top its energy is below zero, so it would form until it had pushed the Fermi level back.", "Only the nearest neighbours are listed, so longer bonds may be left out. HSE06 often makes so wide a gap too narrow, by a few tenths of an eV or, in the widest, by over 2 eV, so levels may lie further from one edge or both than is given, and one just inside the true gap may be missed. The edges' error also passes into the formation energies of charged states, and of those with a shallow or localised carrier.", "The remaining notes are on the crystal's structure and ground state.", "An estimate puts this formula's other structure higher. It rests on a stored DFT result in our DFT code's r²SCAN+rVV10, shifted by a fit to the scale of our DFT code's r²SCAN. Only the shift depends on a structure that a learned potential relaxed."]}, "run_times": {"this_property": ["Our DFT code, r²SCAN single point (28 atoms, 36 k-points): 16 s on 4 vCPUs (Intel Xeon Platinum 8488C).", "Our DFT code, HSE06 single point with band energies (28 atoms, 45 k-points, bands at 3 k-points): 7.2 min on 16 vCPUs (Intel Xeon).", "Our DFT code, r²SCAN single point with band energies (28 atoms, 72 k-points, bands at 4 k-points): 6 s on 16 vCPUs (AMD EPYC).", "Our DFT code, r²SCAN DFPT Γ-point phonons, permittivity and Born charges with their ground state (28 atoms, 54 k-points, further k-points of its own for the field's response): 3.5 min on 16 vCPUs (AMD EPYC).", "pydefect, finite-size charge corrections, 11 runs: 2 to 4 s each on 4 vCPUs, summing to 30 s.", "Our DFT code, r²SCAN single point, 3 runs (112 atoms, 1 k-point): from 81 s to 89 s (both of those: charged cell) on 4 vCPUs (Intel Xeon), summing to 4.3 min.", "Its runs, timed or not, include those on the perfect crystal, and any on an element, but not those behind its hull of competing phases."]}}